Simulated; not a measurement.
{"material": "amorphous Al₅₉Hf₄₁ oxide", "nominal_atomic_percent": {"Al": 21.81, "Hf": 15.16, "O": 63.03}, "how_its_cells_were_made": "The learned potential PET-MAD-S 1.6 cooled 6 melts of about 100 atoms (starting temperature 3600 to 4500 K) at 80 to 99 K/ps, with its pressure corrected to DFT's, to 45% of their starting temperature, and then to 300 K in a few ps. VASP, in r²SCAN+rVV10 without spin, then relaxed each glass's atoms and volume at 0 K. Springs kept the hot anions from pairing. So fast a quench leaves more disorder than a real glass has, and the composition may really crystallise or unmix.", "cell": "Number 3 of 6. One cell's values scatter about the glass's.", "atoms_in_the_cell": {"Al": 22, "Hf": 16, "O": 65}, "structure": {"method": "A learned potential's quench, last relaxed in r²SCAN+rVV10 by our DFT code.", "cubic_cell_side_angstrom": 10.491, "positions_angstrom": {"Al": [[7.63, 6.79, 5.13], [3.76, 0.14, 4.48], [3.18, 7.0, 10.17], [9.55, 0.77, 10.08], [5.5, 5.5, 2.87], [8.83, 8.8, 2.03], [0.02, 10.31, 7.02], [0.72, 8.1, 1.07], [6.56, 8.58, 3.1], [10.07, 3.5, 0.09], [4.66, 2.85, 4.83], [9.94, 7.65, 7.02], [5.06, 8.4, 5.67], [6.55, 0.93, 10.03], [6.3, 7.22, 0.6], [4.39, 3.3, 8.98], [0.12, 1.42, 5.12], [8.47, 5.91, 9.13], [6.84, 4.34, 7.05], [1.32, 9.23, 9.08], [0.99, 9.09, 4.11], [3.78, 9.95, 10.38]], "Hf": [[5.07, 6.46, 7.93], [1.37, 5.5, 8.73], [7.17, 9.09, 8.38], [2.71, 5.88, 5.21], [4.48, 2.33, 1.81], [8.37, 1.36, 2.34], [7.45, 3.69, 4.27], [3.49, 7.85, 2.75], [8.82, 5.7, 2.02], [10.22, 4.85, 5.44], [1.42, 0.93, 1.79], [7.96, 10.42, 5.42], [4.43, 0.13, 7.52], [1.94, 4.89, 2.05], [7.01, 3.69, 0.09], [2.38, 2.65, 6.78]], "O": [[3.32, 3.91, 5.38], [6.76, 8.38, 5.04], [9.37, 6.81, 5.6], [7.74, 1.67, 4.27], [2.22, 7.82, 4.43], [0.06, 0.05, 8.81], [4.61, 1.44, 3.63], [1.38, 7.59, 9.87], [3.69, 5.78, 3.18], [2.69, 3.95, 8.28], [7.9, 3.41, 2.18], [6.41, 1.48, 1.22], [5.39, 10.18, 9.54], [4.81, 3.67, 0.29], [0.18, 4.0, 9.06], [4.41, 6.77, 5.84], [6.66, 5.61, 4.19], [3.78, 9.58, 5.94], [5.42, 8.48, 7.52], [2.51, 2.87, 2.14], [6.72, 5.55, 1.33], [8.61, 2.33, 10.48], [9.16, 4.8, 3.78], [5.35, 3.72, 3.2], [0.65, 3.06, 5.61], [8.76, 4.95, 0.11], [2.48, 5.37, 0.11], [0.79, 8.69, 7.39], [6.47, 0.1, 6.81], [7.95, 0.11, 9.38], [5.16, 4.48, 7.87], [7.85, 9.95, 3.3], [6.08, 3.3, 5.75], [9.55, 7.39, 1.0], [9.87, 6.48, 8.31], [10.36, 1.45, 3.28], [1.26, 5.68, 6.6], [2.23, 10.33, 3.55], [6.11, 2.38, 9.18], [3.46, 0.77, 1.0], [1.32, 9.77, 0.51], [10.28, 9.82, 5.15], [4.99, 6.74, 10.02], [3.01, 9.71, 8.82], [3.14, 6.66, 8.35], [7.04, 8.69, 1.29], [1.83, 7.03, 1.92], [1.37, 0.87, 6.43], [3.9, 1.5, 5.89], [0.42, 1.89, 0.39], [3.67, 8.44, 0.78], [8.42, 4.1, 6.07], [6.9, 6.19, 6.76], [0.1, 8.9, 2.64], [8.68, 8.97, 7.1], [3.67, 1.78, 8.35], [8.14, 7.38, 3.17], [9.28, 1.08, 6.37], [0.09, 4.48, 1.54], [1.21, 5.24, 3.97], [7.49, 4.51, 8.71], [7.38, 7.33, 9.44], [4.81, 9.21, 3.75], [5.43, 7.26, 2.4], [9.18, 10.43, 1.14]]}}, "density": {"method": "The volume that VASP's r²SCAN+rVV10 gave after the learned potential's quench.", "known_error": "It was 4% from the measured density (root mean square) in 45 oxide glasses and dense films.", "g_per_cm3": 6.46}, "thermal_conductivity": {"method": "Calculated by the harmonic theory of Allen and Feldman, in r²SCAN+rVV10 without spin, by our plane-wave PAW DFT code. That relaxed the cell's atoms again at its volume, to 0.003 eV/Å, and found its force constants by perturbation theory, at 500 eV and Γ. They were interpolated to 4×4×4 wavevectors, with the long-ranged forces of the Born charges. A mode's diffusivity sums its couplings to the others by the heat flux, and we gave that sum's delta function a Gaussian's standard deviation of 1.3 meV, which is four spacings of the lower half of the modes. The modes have Bose–Einstein statistics, and the structure is frozen at every temperature. Anharmonicity, the long free paths of sound waves, any electrons' heat and a film's interfaces are left out.", "known_error": "It usually reads low, and it failed its check on films. For about 55 bulk oxide glasses at room temperature, it gave a median 0.8 of the measured value, and 0.65 to 1.1 for eight in ten. About a quarter of those were measured as diffusivities, which we multiplied by our own heat capacities. For 19 oxide and nitride films the median was 0.8 too, but that range was 0.5 to 1.6, and it predicted the changes between one laboratory's films no better than assuming none. In–Zn and In–Ga–Zn oxides read 0.45 to 0.75, and no oxide of Hf or Zr could be checked. Other temperatures are nearly unchecked, and the cold values can be much lower still, as Si₃N₄'s was at 100 K.", "at_300_k_w_per_m_k": 0.942, "along_x_y_and_z_at_300_k_w_per_m_k": [0.991, 0.912, 0.923], "by_temperature_w_per_m_k": {"100 K": 0.37, "150 K": 0.564, "200 K": 0.725, "250 K": 0.849, "300 K": 0.942, "400 K": 1.06, "500 K": 1.13, "600 K": 1.17}}, "dielectric_response": {"method": "Perturbation theory in r²SCAN+rVV10 by our DFT code, on a shifted 2×2×2 mesh, with the ions' part from the harmonic modes at Γ. One soft mode can dominate that part in a cell.", "known_error": "These weren't themselves checked against measurements. In 356 oxide cells both constants were a median 2% above those of a method in VASP, whose static constant erred by about 25% against measured oxides. That one was 1.6 to 1.8 times too high for five of nine films with much La or Zr, and only 0.4 to 0.6 of the four highest measured constants, those of Nb₂O₅, SrTa₂O₆, LaLuO₃ and a bismuth borate.", "electronic_dielectric_constant": 3.6, "static_dielectric_constant": 14.3, "mean_born_charges_e": {"Al": 2.95, "Hf": 4.74, "O": -2.17}}, "run_times": ["r²SCAN+rVV10 relaxation, perturbation theory with a field and Allen–Feldman sums in our DFT code (103 atoms): 543 s on 16 vCPUs (AMD EPYC)."]}